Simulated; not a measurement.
{"formula": "KNiRuCl6", "space_group": "P312", "property": "effective masses", "method": {"name": "r²SCAN+U+rVV10 without spin–orbit coupling or phonons, as the bare bands' conductivity masses, averaged over each edge's carriers at 300 K", "program": "The DFT code and BoltzTraP2 26.3.1"}, "notes": ["A carrier's mass is the harmonic mean over directions.", "The distance to the next band is the least at one k-point, among the states within 0.1 eV of the edge.", "The masses are averaged over magnetic domains.", "The moments are held in their order, which a real crystal may have lost at 300 K. Another order, even of nearly the same energy, can halve or double a heavy mass.", "Values are capped at 50 mₑ. A heavier mass is only rough, and the interpolation's noise can make it far too light.", "These masses can depend strongly on the U, and with the same U two codes differed by a quarter in one of our tests. Real carriers in such a crystal may hop as small polarons, which are left out.", "The remaining notes are on the crystal's structure and ground state.", "r²SCAN+U+rVV10 can choose the wrong magnetic order, or give one to a crystal that really has none."], "caution": "Some of these results are doubtful; see the notes after them.", "values": {"electron_mass_mₑ": "over 50", "electron_masses_by_direction_mₑ": {"in the ab plane": 43, "along c": "over 50"}, "electron_density_of_states_mass_mₑ": 14, "effective_density_of_conduction_states_at_300_K_per_cm3": 1.3e+21, "distance_to_the_next_conduction_band_of_its_spin_eV": 1.32, "hole_mass_mₑ": 12, "hole_masses_by_direction_mₑ": {"in the ab plane": 9.1, "along c": 26}, "hole_density_of_states_mass_mₑ": 9.2, "effective_density_of_valence_states_at_300_K_per_cm3": 7e+20, "distance_to_the_next_valence_band_of_its_spin_eV": 0.01}, "structure": {"cell": {"a": 6.164, "c": 6.889}, "sites": [["K", "1a", 0, 0, 0], ["Ni", "1d", "1/3", "2/3", 0.5], ["Ru", "1f", "2/3", "1/3", 0.5], ["Cl", "6l", 0.3673, 0.0048, 0.3038]], "relaxed_in": "r²SCAN+U+rVV10 (U = 2.4 eV on Ni)", "starting_structure": "a calculated one from the Alexandria database"}, "ground_state": {"method": "r²SCAN+U+rVV10", "program": "dft", "energy_above_hull_meV_per_atom": 35, "magnetic_order": "antiferromagnetic"}, "notes_on_the_results": {"notes": ["Electrons: 42.8 mₑ in the ab plane and 300 along c, with a harmonic mean of 60. Their density-of-states mass, with all bands and valleys, is 14.0 mₑ. At the edge's own wavevector, the next band of its spin lies 1.47 eV higher. Among the states within 0.1 eV of the edge, that vertical distance falls to about 1.32 eV.", "The gap of these bands, 0.64 eV, is well under HSE06's, 2.11, but HSE06 can overstate the gaps of such compounds, so either may be the nearer.", "The magnetic cell is twice as large as the crystal's primitive cell. That folds the bands, so the next band can be the same one, brought from another wavevector.", "A check of the slopes at some points suggests that the interpolation makes the holes about 11% too heavy.", "The remaining notes are on the crystal's structure and ground state.", "In its magnetic order, a distortion strains the crystal by up to 0.6% and shifts atoms by up to 0.03 Å, which is averaged out in the structure that is given.", "The crystal has moments on Ru, which has no U, and in our tests on such compounds the gap in r²SCAN+U+rVV10 was typically a third of HSE06's.", "The ground state leaves out spin–orbit coupling, which is strong on Ru, and can change or remove the moments, and with them the order and any gap."], "on_the_method": {"known_error": "We have no test on magnets or on bands as narrow as its electrons' and holes', whose masses depend strongly on the functional and the U, and whose real carriers often hop as small polarons."}}, "run_times": {"this_property": ["r²SCAN+U+rVV10 single point with band energies, 4 runs (18 atoms, 96 k-points, spin-polarised): from 1.8 min (bands at 42 k-points) to 2.9 min (bands at 320 k-points) on 16 vCPUs (Intel Xeon), summing to 9.1 min.", "BoltzTraP2, band interpolation and Boltzmann transport (18 atoms, 10 bands, 182 irreducible k-points): 4 s on 4 vCPUs (Intel Xeon).", "Together these used 2.4 vCPU-hours."]}}